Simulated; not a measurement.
{"formula": "Ba2YCrO6", "space_group": "Fm-3m", "property": "magnetocrystalline anisotropy and orbital moments", "method": {"name": "r²SCAN with spin–orbit coupling, by second variation with a local stand-in for r²SCAN's exchange–correlation kernel in the spins' response", "program": "dft", "known_error": "On insulators with first-row d³ or high-spin d⁵ ions in our tests, it missed the measured anisotropy by up to 0.35 meV per magnetic atom."}, "notes": ["The finest k-mesh has 2,744 points, with 85 empty bands and a smearing of 0.1 eV.", "By its cubic symmetry the crystal has no anisotropy of second order.", "The remaining notes are on the crystal's structure and ground state.", "r²SCAN+U can choose the wrong magnetic order, or give one to a crystal that really has none."], "caution": "Some of these results are doubtful; see the notes after them.", "values": {"anisotropy_constant_MJ_per_m3": null}, "structure": {"cell": {"a": 8.223}, "sites": [["Ba", "8c", 0.25, 0.25, 0.25], ["Y", "4a", 0, 0, 0], ["Cr", "4b", 0.5, 0.5, 0.5], ["O", "24e", 0.2713, 0, 0]], "relaxed_in": "r²SCAN+U (U = 1 eV on Cr)", "starting_structure": "a calculated one from the Alexandria database"}, "ground_state": {"method": "r²SCAN+U", "program": "dft", "energy_above_hull_meV_per_atom": 96, "magnetic_order": "ferromagnetic"}, "notes_on_the_results": {"notes": ["The cell in which it was calculated lacks the crystal's cubic symmetry, so the constant below is only that cell's error, and isn't given as a value.", "None of the figures below is given as a value, since r²SCAN loses the gap that the crystal has in its ground state.", "Spin–orbit coupling is added to the collinear state by second variation. In r²SCAN the spin moments within atomic spheres are Cr 1.04, O −0.04 μB. This calculation leaves out the U, so its moments and gap differ from the ground state's. The net spin moment gives μ₀M = 0.08 T.", "The spins come out lying in the plane at right angles to [1 −1 1]. Along [1 −1 1] they cost 0.0027 meV per magnetic atom more, so K = −0.0031 MJ/m³, to within about 0.0037 from the k-points and their smearing. The order has less symmetry than the crystal, and these directions are for one of its domains.", "Orbital moments within atomic spheres, in second variation, with the spins along [1 −1 1] and then along [110], and positive where parallel to the atom's spin: Cr −0.031 and −0.032 μB.", "The remaining notes are on the crystal's structure and ground state.", "In our tests on oxides of tetravalent or pentavalent Cr, so narrow a gap in r²SCAN with a U was typically a quarter of HSE06's. So it may be several times too narrow, though the only one that we could set against measurement was too wide."]}, "run_times": {"this_property": ["r²SCAN single point with force-theorem magnetic anisotropy (10 atoms, 5×5×5 k-mesh, spin-polarised): 38 s on 4 vCPUs (AMD EPYC).", "r²SCAN single point with force-theorem magnetic anisotropy, 2 runs (10 atoms, 7×7×7 k-mesh, spin-polarised): 25 s and 56 s (14×14×14 k-mesh for the non-self-consistent bands) on 16 vCPUs (AMD EPYC).", "pymatgen, Ewald sums of magnetic dipoles: 1 s on 4 vCPUs (Intel Xeon).", "Together these used 24 vCPU-minutes."]}}